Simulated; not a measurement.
{"formula": "FrNp2F8", "space_group": "C2/m", "property": "relaxed structure and formation energy", "method": {"name": "r²SCAN+U (U = 1 eV on Np)", "program": "dft", "known_error": "On 18 oxides and halides of Np and Pu in our tests, each left out of the fit of its elements' energies, it missed measured formation enthalpies by 0.04 eV per atom on average, but, partly against estimated enthalpies, it put some halides 0.05 to 0.27 too low. Its competing phases and elements may have used any of our builds. Put on one zero, their energies agreed within 0.13 meV per atom in nine of ten, but about one magnetic run in fifty ended in another state."}, "notes": ["DFT took every step of the relaxation. No distortion of lower symmetry was looked for, except any that an order of spins or orbitals brings, so the crystal may be unstable against one.", "The values with spin–orbit coupling rest on a further run, with no atom moved and the spins started along c. All the others leave it out.", "The hull is built from a list of measured and predicted phases of these elements, in the same method. Most of those were relaxed by a learned potential and then loosely by DFT, which in a few left the potential's cell as it was.", "The energies of the metals with a U, and of O₂, F₂ and Cl₂, each have a shift that is fitted to measured formation enthalpies.", "In our tests on halides, partly against estimated enthalpies, the method favoured trivalent Np too much, by up to 0.25 eV per atom, which bears on the energy above the hull.", "The states at the Fermi level are averaged over about 0.1 eV.", "A label such as F1 counts that element's sites, in the structure's order.", "The formation energy is relative to bcc Fr (a calculated form, as the solid has never been made), Np's fitted energy and F₂'s fitted energy.", "Our list of phases has no other structure of this formula, so none was compared.", "Nearly all the compounds of Fr from which the hull is built are copies of like elements' compounds, so a missing competing phase is likelier than usual.", "The moments on neptunium are the spins alone, without the orbital moment, which opposes the spin and is usually as large or larger. The real moments on neptunium, and their order, may be quite different, or they may vanish.", "Francium and neptunium have no stable isotopes, so this crystal is radioactive.", "The formation energy isn't corrected for spin–orbit coupling.", "r²SCAN+U can choose the wrong magnetic order, or give one to a crystal that really has none."], "caution": "Some of these results are doubtful; see the notes after them.", "structure": {"cell": {"a": 7.28, "b": 11.362, "c": 4.552, "beta": 97.31}, "sites": [["Fr", "2a", 0, 0, 0], ["Np", "4h", 0, 0.3251, 0.5], ["F", "4g", 0, 0.2798, 0], ["F", "4i", 0.4097, 0, 0.2506], ["F", "8j", 0.1889, 0.1527, 0.5622]], "relaxed_in": "r²SCAN+U (U = 1 eV on Np)", "before_relaxation": {"source": "a guess, made by putting other elements into another crystal's structure, with its cell estimated from like compounds, by learned potentials and a fit to DFT's volumes", "space_group": "C2/m", "cell": {"a": 7.214, "b": 11.349, "c": 4.516, "beta": 96.53}, "sites": [["Fr", "2a", 0, 0, 0], ["Np", "4h", 0, 0.3258, 0.5], ["F", "4g", 0, 0.2803, 0], ["F", "4i", 0.4067, 0, 0.2503], ["F", "8j", 0.1873, 0.1511, 0.5586]]}}, "values": {"formation_energy_eV_per_atom": -3.88, "energy_above_hull_meV_per_atom": 16, "band_gap_eV": 0.0, "states_at_fermi_level_per_eV_per_atom": 0.75, "unenhanced_sommerfeld_coefficient_mJ_per_K2_per_mol_of_atoms": 1.76, "density_g_per_cm3": 7.55, "volume_Å3_per_atom": 16.98, "magnetic_order": "ferromagnetic", "kind_of_order_is_decided_in_this_method": false, "net_moment_μB_per_formula_unit": 7.0, "band_gap_with_spin_orbit_eV": 0.0, "states_at_fermi_level_with_spin_orbit_per_eV_per_atom": 0.8, "dimensions_of_bonding": 3, "is_polar": false, "nearest_neighbours_Å": {"Np–F": 2.33, "Fr–F": 3.05}, "neighbours": {"Fr": "12 F at 3.05 to 3.25 Å [distorted FrF₁₂ cuboctahedron]", "Np": "8 F (4 at 2.33, 2 at 2.34 and 2 at 2.39 Å)", "F1": "2 Np at 2.33 Å (155° apart) and 1 Fr at 3.18 Å", "F2": "2 Np at 2.34 Å (116° apart) and 1 Fr at 3.05 Å", "F3": "2 Np at 2.33 and 2.39 Å (117° apart) and 2 Fr at 3.09 and 3.25 Å"}, "shortest_distances_of_other_pairs_Å": {"Np–Np": 3.98}, "lowest_mixture_of_other_formulas": [{"formula": "NpF3", "space_group": "P6_3cm", "share_of_atoms": 0.364, "formation_energy_eV_per_atom": -4.209, "structure_is_by_analogy": true}, {"formula": "Fr2NpF6", "space_group": "P-3m1", "share_of_atoms": 0.327, "formation_energy_eV_per_atom": -3.564, "structure_is_by_analogy": true}, {"formula": "FrNp3F13", "space_group": "Pmc2_1", "share_of_atoms": 0.309, "formation_energy_eV_per_atom": -3.879, "structure_is_by_analogy": true}], "energy_above_that_mixture_meV_per_atom": 16}, "notes_on_the_results": {"notes": ["Through its 8 F, Np shares edges with 3 Np, and corners with 2 Np. That count leaves out Fr.", "The relaxed crystal is itself among the listed phases, one built by analogy with a form of CsNp₂F₈.", "The magnetic order is undecided, since the lowest states are too close to rank with confidence.", "An order of the f orbitals strains the crystal by up to 0.3% and shifts atoms by up to 0.03 Å, which is averaged out in the structure that is given.", "Occupations of the f shells' natural orbitals, out of 1 for each spin, with U = 1 eV on Np: Np, majority 1.00 × 3, 0.53, 0.06, 0.04, 0.03 and minority 0.06, 0.03 × 3, 0.02 × 3. These 5f orbitals are found without spin–orbit coupling, which would mix them, so the real states are combinations of them.", "The electrons with a U may settle in several states, and this is the lowest that a search found in this cell. The orbitals with a U have less symmetry than the starting structure, and the atoms were free to follow.", "Its Fermi level lies about 0.1 eV above a gap of about 0.9 eV, with 1 electron between them for every 11 atoms, and about 0.1 eV below a gap of about 1.5 eV, with 1 hole between them for every 11 atoms.", "The crystal comes out as a metal with its U, which suits insulators: a U favours moments, and an order of charges or orbitals that would open a gap can be missed."]}, "run_times": {"relaxation_and_ground_state": ["r²SCAN+U single point, 6 runs (11 atoms, spin-polarised): from 34 s (36 k-points, light settings) to 1.8 min (60 k-points) on 4 vCPUs (Intel Xeon), summing to 7.5 min.", "r²SCAN+U single point, 22 runs (spin-polarised): from 18 s (22 atoms, 80 k-points, light settings) to 55 min (44 atoms, 45 k-points, light settings) on 16 vCPUs, summing to 86 min.", "r²SCAN+U search for the lowest filling of the orbitals, 3 runs (11 atoms, spin-polarised, light settings): from 45 s (18 k-points) to 4.5 min (16 k-points) on 4 vCPUs (Intel Xeon), summing to 7.9 min.", "r²SCAN+U relaxation, 6 runs (spin-polarised): from 3.7 min (11 atoms, 200 k-points, 6 steps) to 22 min (22 atoms, 336 k-points, 3 steps) on 16 vCPUs (Intel Xeon), summing to 61 min.", "r²SCAN+U relaxation, with its SCF unconverged (44 atoms, 64 k-points, spin-polarised): 14 min on 16 vCPUs (Intel Xeon).", "r²SCAN+U relaxation, unfinished (44 atoms, 64 k-points, spin-polarised): 5.0 h on 32 vCPUs (Intel Xeon).", "r²SCAN+U single point, with its SCF unconverged, 2 runs (44 atoms, 168 k-points, spin-polarised): 22 to 40 min each on 32 vCPUs (Intel Xeon).", "r²SCAN+U single point, out of memory (44 atoms, 168 k-points, spin-polarised): 3 s on 32 vCPUs (Intel Xeon).", "r²SCAN+U single point with band energies, 3 runs (11 atoms, 672 k-points, spin-polarised): from 3.6 min (bands at 39 k-points) to 4.5 min (bands at 634 k-points) on 16 vCPUs (Intel Xeon), summing to 12 min.", "r²SCAN+U single point with density of states (11 atoms, 120 k-points, 960-point k-mesh for the density of states, spin-polarised): 1.9 min on 16 vCPUs (Intel Xeon).", "r²SCAN+U+SOC single point with density of states (11 atoms, 120 k-points, 960-point k-mesh for the density of states): 9.3 min on 16 vCPUs (Intel Xeon).", "Together these used 243 vCPU-hours."]}}